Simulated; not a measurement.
{"formula": "TaFe2B", "space_group": "Cmcm", "property": "magnetic ground state among collinear orders", "method": {"name": "r²SCAN", "program": "dft", "known_error": "On metals of V to Ni other than oxides and halides in our tests, it told rightly whether a magnet has a net moment or is an antiferromagnet in 82 of 96, made strong magnets' net moments 14% too large on average, and gave moments to 13 of 22 that have no magnetic order. Its competing phases and elements may have used any of our builds. Put on one zero, their energies agreed within 0.13 meV per atom in nine of ten, but about one magnetic run in fifty ended in another state."}, "notes": ["The moments are spins alone, and a site's is that within a sphere whose radius is about 0.4 of its atom's shortest bond.", "The values with spin–orbit coupling rest on a further run, with no atom moved and the spins started along c. All the others leave it out.", "r²SCAN puts the magnetic metals Cr, Fe and Co too low in energy beside many of their compounds, so one that has been made can seem unstable, most of all where that element is among its competing phases.", "Plain r²SCAN's moments in the antiferromagnetic metals that we tested were about right where the measured ones are large, but 1 to 2 μB too high where those are about 2 μB or less. Plain r²SCAN also gives moments, small or large, to many metals that have no magnetic order."], "caution": "Some of these results are doubtful; see the notes after them.", "structure": {"cell": {"a": 3.074, "b": 8.764, "c": 6.569}, "sites": [["Ta", "4c", 0, 0.0544, 0.25], ["Fe", "8f", 0, 0.3487, 0.0537], ["B", "4c", 0, 0.7699, 0.25]], "relaxed_in": "r²SCAN", "starting_structure": "a calculated one from the Alexandria database"}, "values": {"magnetic_order": "antiferromagnetic", "kind_of_order_is_decided_in_this_method": true, "net_moment_μB_per_formula_unit": 0.0, "site_moments_μB": {"Ta": [0.09, -0.09], "Fe": [1.88, -1.88], "B": [0.1, -0.1]}, "with_spin_orbit": {"sizes_of_spin_moments_μB": {"Fe": 1.88}}, "without_it_on_the_same_k_points": {"sizes_of_spin_moments_μB": {"Fe": 1.88}}, "list_of_orders": [{"order": "parallel spins", "energy_meV_per_magnetic_atom": 0}, {"order": "the ground state's order (spins opposed in none of the Fe–Fe pairs at 2.42 Å, none at 2.52 Å and all at 2.77 Å)", "energy_meV_per_magnetic_atom": 1.0}, {"order": "spins opposed in none of the Fe–Fe pairs at 2.42 Å, all at 2.52 Å and all at 2.77 Å", "energy_meV_per_magnetic_atom": 39}, {"order": "spins opposed in none of the Fe–Fe pairs at 2.42 Å, all at 2.52 Å and none at 2.77 Å", "energy_meV_per_magnetic_atom": 40}, {"order": "spins opposed in all of the Fe–Fe pairs at 2.42 Å, all at 2.52 Å and all at 2.77 Å", "energy_meV_per_magnetic_atom": 220}]}, "ground_state": {"method": "r²SCAN", "program": "dft", "energy_above_hull_meV_per_atom": 89}, "notes_on_the_results": {"notes": ["By their coarse meshes of k-points, the list's energies can be several meV off.", "Spins are parallel out to 2.58 Å, and opposed in all of the Fe–Fe pairs at 2.74 Å and in none at 3.07 Å. The spins form (010) layers 1.7 to 2.7 Å apart, two up and two down.", "This is the lowest state found from 19 collinear starts. The list's distances and energies, per Fe, are from rougher runs with fewer k-points, on the structure relaxed from parallel spins. With the two compared states relaxed and with the full k-points, this state lies 13.0 meV per Fe below parallel spins. The list leaves out further states, from +172 up.", "This order ends lower than in the list, after a relaxation that strains the crystal by up to 1.4% and shifts atoms by up to 0.06 Å."]}}